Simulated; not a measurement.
{"formula": "Bi2Se2S", "space_group": "Pnma", "property": "band gap", "method": {"name": "HSE06, without phonons or spin–orbit coupling, but for the values that name the coupling", "program": "dft", "known_error": "In our tests on 56 compounds of Tl, Pb or Bi, HSE06 without spin–orbit coupling missed the measured gap by 0.5 eV on average, and was usually too wide."}, "notes": ["HSE06's band edges were sought on its k-mesh, at points where the ground state's bands lie at or near their edges, and where its own levels pointed to a narrower gap. So a place that symmetry doesn't fix is usually taken from those bands, and is only rough.", "The change that spin–orbit coupling makes to the gap is from HSE06 made self-consistent with it.", "In our tests on 16 gaps under 4 eV, HSE06 with the coupling was 0.2 eV narrower than measured on average, and it can be 1 eV narrower in an ionic crystal.", "Coordinates of k are in the reciprocal axes of the conventional cell."], "caution": "The crystal's structure or ground state is in some doubt; see the notes after the results.", "structure": {"cell": {"a": 11.647, "b": 4.084, "c": 11.368}, "sites": [["Bi", "4c", 0.0131, 0.25, 0.1656], ["Bi", "4c", 0.3387, 0.25, 0.9626], ["Se", "4c", 0.0527, 0.25, 0.6336], ["Se", "4c", 0.2217, 0.25, 0.2994], ["S", "4c", 0.3815, 0.25, 0.5546]], "relaxed_in": "r²SCAN+rVV10", "starting_structure": "a calculated one from the Materials Project"}, "values": {"band_gap_eV": 1.54, "gap_type": "indirect, but nearly direct", "valence_top_at": "near k = (0, 0, 0.2)", "conduction_bottom_at": "Γ", "least_direct_gap_eV": 1.55, "least_direct_gap_at": "near k = (0, 0, 0.13)", "band_gap_with_spin_orbit_eV": 1.02, "gap_type_with_spin_orbit": "direct, or nearly so", "least_direct_gap_with_spin_orbit_eV": 1.02}, "ground_state": {"method": "r²SCAN+rVV10", "program": "dft", "energy_above_hull_meV_per_atom": 9, "band_gap_eV": 1.26, "band_gap_with_spin_orbit_eV": 0.8, "magnetic_order": "none"}, "notes_on_the_results": {"notes": ["At their nearest, the two edges' k-points lie 0.11 Å⁻¹ apart.", "The remaining notes are on the crystal's structure and ground state.", "The crystal lies 9 meV per atom above another structure of this formula, one built by analogy with a form of Bi₂Te₂S, in space group R-3m.", "The ground state's band edges weren't searched for again with spin–orbit coupling, so its gap with that may be too wide."]}, "run_times": {"this_property": ["HSE06 single point with band energies (20 atoms, 32 k-points, bands at 4 k-points): 2.9 min on 32 vCPUs (Intel Xeon).", "HSE06 single point with band energies (20 atoms, 6 k-points, bands at 3 k-points): 97 s on 16 vCPUs (AMD EPYC).", "HSE06+SOC single point with band energies (20 atoms, 6 k-points, bands at 3 k-points): 6.6 min on 32 vCPUs (AMD EPYC).", "Together these used 5.5 vCPU-hours."]}}